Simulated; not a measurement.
{"formula": "KBe2P3O10", "space_group": "C2/c", "property": "spin–orbit splittings at the band edges", "method": {"name": "r²SCAN with spin–orbit coupling", "program": "dft", "known_error": "In our tests on 11 semiconductors with no atom heavier than tellurium, r²SCAN's split-off energies were typically 5% under the measured ones (in Carrier and Wei, arXiv:cond-mat/0403409), while its gaps are usually too narrow, and its spin splittings have had only one test against measurement (Sakano et al., arXiv:1205.3005)."}, "notes": ["The bands, and so the gap, were made self-consistent with spin–orbit coupling, with no atom moved.", "The crystal has an inversion, which with time reversal keeps every level twofold, so no band's spins are split.", "Coordinates of k are in the reciprocal axes of the conventional cell.", "The remaining notes are on the crystal's structure and ground state.", "The gap in r²SCAN is typically 20 to 30% too narrow, by our tests."], "values": {"r²SCAN_gap_without_the_coupling_eV": 6.46, "r²SCAN_gap_with_the_coupling_eV": 6.46, "valence_top_at": "near k = (0.33, 0, 0.33)", "conduction_bottom_at": "Γ", "valence_spin_splitting_meV": 0, "valence_spin_splitting_coefficient_α_eV_Å": 0, "conduction_spin_splitting_meV": 0, "conduction_spin_splitting_coefficient_α_eV_Å": 0}, "structure": {"cell": {"a": 12.261, "b": 8.524, "c": 8.95, "beta": 119.3}, "sites": [["K", "4e", 0, 0.1938, 0.25], ["Be", "8f", 0.2384, 0.0384, 0.057], ["P", "4e", 0, 0.6043, 0.25], ["P", "8f", 0.176, 0.1886, 0.7407], ["O", "8f", 0.0426, 0.2828, 0.6473], ["O", "8f", 0.1102, 0.4898, 0.8755], ["O", "8f", 0.1637, 0.0659, 0.8536], ["O", "8f", 0.1824, 0.1199, 0.5902], ["O", "8f", 0.2257, 0.1881, 0.1611]], "relaxed_in": "r²SCAN", "starting_structure": "a guess, made by putting other elements into another crystal's structure, and relaxing or resizing it with learned potentials"}, "ground_state": {"method": "r²SCAN", "program": "dft", "energy_above_hull_meV_per_atom": 0, "magnetic_order": "none"}, "notes_on_the_results": {"notes": ["Without the coupling, neither edge is a threefold level that lies clear of the other bands, so no split-off energy is given."]}, "run_times": {"this_property": ["r²SCAN+SOC single point with band energies (32 atoms, 3×3×3 k-mesh, with a search for the band edges over many further k-points): 40 s on 16 vCPUs (Intel Xeon)."]}}